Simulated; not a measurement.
{"series": "Guests put into the same voids of amorphous W₂N, in which only the guest changes", "guest": "La", "host": "amorphous W₂N", "what": "One extra La atom, put in turn into each cell's roomiest void and the roomiest that lies 4.5 Å or more from that, and the lowest way that was found out of the place in which it comes to rest. That can be the site of a host atom, which it has pushed away. These are single hops, often uphill or with neighbours moving too, and not a path across the film.", "method": "Plane-wave PAW DFT in our DFT code, in neutral cells at the host's own lattice, with a Gaussian smearing of 0.1 eV and no vibrational terms. r²SCAN relaxed the atoms to about 0.025 eV/Å, and ran climbing-image elastic bands to 0.06, at the one k-point (¼, ¼, ¼) and without the program's default test that a top has only one unstable direction. Its energies are single points with a search for lower electronic states, on a shifted 2×2×2 mesh, with a smooth cutoff centred on 510 eV, and are extrapolated to no smearing. PBEsol and RPBE have the same structures, scaled to the host's volume in that functional, with no relaxation or search of their own, so a very low barrier can come out negative. They start from r²SCAN's state, or for a foreign guest from V to Ni afresh, with a moment on it.", "search": "The learned potential PET-MAD-S 1.6 let the guest fall, up to six times, to any lower state that it found within 2 Å or behind a barrier under 0.3 eV. It then pulled it in up to 16 directions until it rested in a well 2 Å or more away, and relaxed up to six of those paths. r²SCAN ran up to four of the lowest. From r²SCAN's start, another learned potential then made bands to up to 32 points around the guest, and r²SCAN ran up to three of the lowest. Where r²SCAN met a lower start, both searches proposed again from there, for up to six rounds in all. r²SCAN's lowest band from the last start that moves the guest 1.8 Å or more is given, with any that ends in a well preferred.", "definitions": "The solution energy is the cell's with the guest, less the host's and that of an atom of the guest's element. Where the host relaxed to a lower state once the guest was taken out, that state is the reference (host_settled_by_eV). The barrier is the path's top over its start, and the top over the element is the sum of those two. Any settling of the glass along the path counts in its top and end. Where the guest's resting place includes the chief moves of a still lower state, which the same cell reached once a guest was taken out in another run, that one is the reference (host_settled_in_another_run_by_eV). An element's reference is its crystal, relaxed in each functional: double hexagonal close-packed La. A rate is (kT/h) exp(−barrier/kT), with that prefactor assumed, for a guest that is already at the start. It ignores the hop back, and so is no rate of diffusion. Neighbours lie within 0.45 Å of the sum of the two covalent radii. Charges and volumes are Bader's, and are null where the program warned of unstable basins at or beside the guest, and for Be, whose charges proved erratic. Moments are Hirshfeld's, and in a host that is otherwise no magnet a small one on the cell alone may be an artefact. atoms_near lists those within 3.6 Å of the guest, by their x, y and z from it in Å. band is at the one k-point, and gives each image's distance of the guest from its start in Å, and its energy in eV. Of the other bands, an unfinished one was usually stopped as too high, so its top is no saddle, and one to no well ends under 0.05 eV below its top. band's_warnings are the program's own codes. estimated_change_at_a_relaxed_volume_eV comes from the pressures and the bulk modulus, and isn't included in any value.", "lab_check": "This missed its check. It rests on three loose measurements of Cu's activation energy, with a mark of 25% on average. The last probably includes the energy of solution, and our mean top over the element is 58% under it. We found no value that we could use for amorphous Ta–N, Ta–Si–N, Ti–Si–N, W–N or a carbide. In 32 scored cases in metallic glasses the same barrier was on average 53% off, and too low in all. So these single hops' barriers and rates shouldn't be taken for those of long-range diffusion. No solution energy was checked.", "known_errors": "Sites differ, so in nitrides and carbides a case's mean solution energy has a standard error of about 0.24 eV (34% of its typical size), and its mean barrier one of 0.23 eV (18%). In other hosts those are 0.16 eV (26%) and 0.18 eV (16%). A missed path leaves a barrier too high, and a missed site leaves a solution energy too high and usually its barrier too low. A settling of the glass that no run exposed counts as binding, and leaves a solution energy too low. The later rounds of the search lowered the first round's top by over 0.1 eV in 161 of 791 voids. In 5% of hops the motion across the top is chiefly the host's, so the barrier of the guest's own step may differ. In 15 cases, a search twice as hard from another seed moved 90 solution energies by a mean of 0.24 eV (31% of their mean size): 22 down and 14 up by over 0.1 eV, and at worst by 2.0. It moved 88 barriers by a mean of 0.29 eV (22% of their mean size): 22 down and 24 up by over 0.1 eV, and at worst by 2.5. It moved those 15 cases' mean barriers by a mean of 0.16 eV (12% of their mean size). Going from the one k-point to the mesh moved 1309 barriers of voids and vacancies by a mean of 0.05 eV (5% of their mean size), and a 3×3×3 mesh then moved 16 voids' barriers by a mean of 0.02 eV (1% of their mean size). VASP's r²SCAN, on the same structures, differed from 23 barriers by a mean of 0.005 eV (0.5% of their mean size). The test of a top's order left 13 voids' barriers unchanged, 12 of them in metallic glasses. Three more, in trial cells of nitrides, gave no comparison, as the repeat found a lower start. No larger cell was tried.", "the_host": {"cells": "3 periodic cells with no surface, chosen from four or five for a low energy and no strong Bragg peak, though so small a cell can be partly ordered or demixed. Learned potentials quenched them from the melt (PET-MAD-S 1.6 at about 300 K/ps), with springs to keep hot anions from pairing. The learned PET-MAD-S 1.6 annealed each briefly and kept whichever of 520 or more local disturbances, swaps of unlike atoms among them, lowered it, and r²SCAN relaxed it to about zero stress. Such a glass can still settle further, and a deposited film can be more porous, less pure or crystalline.", "atoms_in_a_cell": {"N": 36, "W": 72}, "in_r²SCAN_without_spin": {"density_g_cm3": 16.05, "one_cell's_rough_bulk_modulus_GPa": 280, "states_at_the_Fermi_level_per_eV_and_atom": 0.44, "mean_Bader_charges_e": {"N": -1.51, "W": 0.76}}}, "over_the_voids": {"solution_energy_eV": {"count": 6, "mean": {"r²SCAN": -1.52, "PBEsol": -1.72, "RPBE": -1.21}, "r²SCAN's_range": [0.25], "r²SCAN's_standard_error": 0.66, "methods'_agreement_beyond_0.05_eV": {"on_each_member's_sign": {"agree": 5, "disagree": 1}, "on_each_pair's_order": {"agree": 14, "disagree": 1}}}, "barrier_eV": {"count": 4, "mean": {"r²SCAN": 3.36, "PBEsol": 3.35, "RPBE": 3.15}, "r²SCAN's_range": [1.2, 5.72], "r²SCAN's_standard_error": 0.96, "methods'_agreement_beyond_0.05_eV": {"on_each_member's_sign": {"agree": 4, "disagree": 0}, "on_each_pair's_order": {"agree": 6, "disagree": 0}}}, "top_over_the_element_eV": {"count": 4, "mean": {"r²SCAN": 2.04, "PBEsol": 1.87, "RPBE": 2.15}, "r²SCAN's_range": [-0.19, 5.97], "r²SCAN's_standard_error": 1.44, "methods'_agreement_beyond_0.05_eV": {"on_each_member's_sign": {"agree": 2, "disagree": 2}, "on_each_pair's_order": {"agree": 5, "disagree": 1}}}}, "voids": [{"cell": 1, "no_barrier": "The search confirmed no path to another well. That sets no bound on its barrier.", "solution_energy_eV": {"r²SCAN": -3.02, "PBEsol": -3.32, "RPBE": -2.75}, "in_r²SCAN": {"start's_distance_from_the_void_Å": 1.0, "at_the_start": {"neighbours": {"N": {"count": 6, "shortest_Å": 2.4, "mean_Å": 2.66}, "W": {"count": 14, "shortest_Å": 3.12, "mean_Å": 3.55}}, "charge_e": 1.75, "volume_Å³": 18.7, "moment_μB": 0.0, "atoms_near": "N 1.68 -1.68 -0.35; N 0.26 2.34 -0.74; N -0.88 -0.07 2.40; N 0.51 0.01 -2.59; N 1.36 1.68 1.93; N -1.32 -2.08 -1.67; W -2.72 -0.13 1.51; W 2.27 -0.66 -2.05; W -1.14 3.03 0.58; W 1.05 0.13 3.15; W 2.41 -1.70 1.60; W -3.07 -1.09 -1.26; W 1.47 2.04 -2.47; W -3.13 1.59 -0.40; W 0.53 -3.29 -1.19; W 1.76 3.08 0.55"}, "host_atoms_displaced_over_1_Å_at_the_start": {"W": 1}, "rise_in_the_cell's_pressure_on_insertion_GPa": 2.92, "estimated_change_at_a_relaxed_volume_eV": {"solution_energy": -0.14}}}, {"cell": 1, "took_the_site_of_a_host_atom": "W", "solution_energy_eV": {"r²SCAN": 0.25, "PBEsol": -0.42, "RPBE": 0.36}, "barrier_eV": {"r²SCAN": 5.72, "PBEsol": 5.45, "RPBE": 5.29}, "top_over_the_element_eV": {"r²SCAN": 5.97, "PBEsol": 5.03, "RPBE": 5.65}, "end_over_start_eV": {"r²SCAN": 3.61, "PBEsol": 3.19, "RPBE": 3.16}, "log10_of_the_hop's_rate_per_s": {"100 °C": {"r²SCAN": -64.3, "PBEsol": -60.7, "RPBE": -58.6, "spread": 5.7}, "400 °C": {"r²SCAN": -29.7, "PBEsol": -27.7, "RPBE": -26.5, "spread": 3.2}}, "in_r²SCAN": {"start's_distance_from_the_void_Å": 4.0, "at_the_start": {"neighbours": {"N": {"count": 5, "shortest_Å": 2.64, "mean_Å": 2.74}, "W": {"count": 13, "shortest_Å": 2.96, "mean_Å": 3.49}}, "charge_e": 1.64, "volume_Å³": 20.6, "moment_μB": 0.0, "atoms_near": "N -1.95 1.37 -1.14; N 2.42 -0.70 0.98; N 1.38 -1.90 -1.38; N 2.36 1.00 -1.10; N -0.87 1.93 1.88; W 2.41 1.43 0.96; W -3.06 -0.29 -0.91; W 0.12 -3.22 -0.83; N 0.43 -2.23 2.46; W -2.38 2.27 0.68; W 1.67 -0.64 2.86; W 0.48 3.29 0.99; W -1.48 -1.47 -2.81; W -0.96 3.13 -1.33; W 3.24 -1.20 -0.81"}, "host_atoms_displaced_over_1_Å_at_the_start": {"N": 3, "W": 3}, "rise_in_the_cell's_pressure_on_insertion_GPa": 3.29, "estimated_change_at_a_relaxed_volume_eV": {"solution_energy": -0.18, "barrier": -0.28}, "at_the_top": {"neighbours": {"N": {"count": 6, "shortest_Å": 2.34, "mean_Å": 2.73}, "W": {"count": 12, "shortest_Å": 2.68, "mean_Å": 3.39}}, "charge_e": 1.33, "volume_Å³": 18.6, "moment_μB": 0.0, "atoms_near": "N -2.33 -0.19 -0.01; N -0.78 2.12 0.62; W 2.60 -0.41 0.54; N -1.14 -2.43 -0.94; W -1.98 -0.54 -2.01; N 1.78 -2.12 -0.85; W 1.69 -0.68 -2.30; N 1.80 0.42 2.30; W 0.94 2.25 1.74; N 0.05 1.77 -2.46; W 0.45 -3.03 0.39; W -2.27 -2.03 0.96; W -2.68 1.82 -0.25; N -0.16 -0.96 -3.19; N 0.62 -2.48 2.30"}, "moving_most_across_the_top": "the guest", "at_the_end": {"neighbours": {"N": {"count": 6, "shortest_Å": 2.35, "mean_Å": 2.55}, "W": {"count": 13, "shortest_Å": 2.93, "mean_Å": 3.37}}, "charge_e": 1.57, "volume_Å³": 17.3, "moment_μB": 0.0}, "jump_Å": 5.02, "neighbours_left_behind": 15, "other_atoms_that_moved_over_1_Å": ["W 2.1", "N 1.4", "N 1.4", "N 1.3", "N 1.1", "W 1.1", "N 1.0"], "band": [[0.0, 0.0], [0.2, 0.09], [1.0, 0.86], [1.9, 2.28], [2.6, 4.36], [3.7, 5.69], [4.4, 5.22], [4.7, 4.86], [4.8, 4.48], [4.9, 3.89], [5.0, 3.43]], "band's_warnings": ["neb_end_point"], "moved_with_spin": false, "rise_in_the_cell's_pressure_from_start_to_top_GPa": 2.01}}, {"cell": 2, "solution_energy_eV": {"r²SCAN": -1.39, "PBEsol": -1.25, "RPBE": -0.96}, "barrier_eV": {"r²SCAN": 1.2, "PBEsol": 1.35, "RPBE": 0.99}, "top_over_the_element_eV": {"r²SCAN": -0.19, "PBEsol": 0.1}, "end_over_start_eV": {"r²SCAN": 0.97, "PBEsol": 0.84, "RPBE": 0.57}, "log10_of_the_hop's_rate_per_s": {"100 °C": {"r²SCAN": -3.3, "PBEsol": -5.3, "RPBE": -0.5, "spread": 4.8}, "400 °C": {"r²SCAN": 4.2, "PBEsol": 3.1, "RPBE": 5.7, "spread": 2.6}}, "host_settled_in_another_run_by_eV": {"r²SCAN": 0.53}, "in_r²SCAN": {"start's_distance_from_the_void_Å": 0.5, "at_the_start": {"neighbours": {"N": {"count": 7, "shortest_Å": 2.39, "mean_Å": 2.53}, "W": {"count": 15, "shortest_Å": 3.03, "mean_Å": 3.53}}, "charge_e": 1.73, "volume_Å³": 17.1, "moment_μB": 0.0, "atoms_near": "N 1.69 1.69 0.09; N -0.18 1.06 -2.19; N -1.01 -1.62 -1.55; N 2.14 -0.97 0.97; N -1.29 -2.01 1.06; N 0.56 1.05 2.35; N -2.38 0.82 0.79; W -2.76 -1.23 -0.24; W 1.04 -1.16 2.66; W 1.69 1.64 -2.03; W -1.54 1.16 2.65; W -0.38 -3.25 -0.33; W -1.85 0.01 -2.72; W 2.71 0.99 1.74; W 0.90 3.02 1.43; N -1.00 -0.78 3.29"}, "host_atoms_displaced_over_1_Å_at_the_start": {"N": 4, "W": 1}, "rise_in_the_cell's_pressure_on_insertion_GPa": 4.2, "estimated_change_at_a_relaxed_volume_eV": {"solution_energy": -0.24, "barrier": -0.18}, "at_the_top": {"neighbours": {"N": {"count": 6, "shortest_Å": 2.43, "mean_Å": 2.6}, "W": {"count": 12, "shortest_Å": 2.85, "mean_Å": 3.4}}, "charge_e": 1.56, "volume_Å³": 18.0, "moment_μB": 0.0, "atoms_near": "N -1.96 -1.09 -0.91; N 1.29 -0.37 2.06; N 0.79 2.25 0.75; N -1.14 1.70 -1.47; N 2.41 0.61 -0.63; W 0.72 2.41 -1.35; W -0.47 -1.00 2.78; W -1.28 -2.71 0.35; N -2.17 -1.38 1.76; W -0.93 -1.71 -2.57; W 2.93 -1.34 -0.04; W 1.78 1.58 2.42; W 1.22 -3.14 -0.85; W -2.76 0.67 -2.05; W -0.36 0.90 -3.37; N -0.29 1.78 3.02; W -3.51 -0.51 0.46"}, "moving_most_across_the_top": "N, 2.6 Å from the guest", "at_the_end": {"neighbours": {"N": {"count": 6, "shortest_Å": 2.44, "mean_Å": 2.64}, "W": {"count": 14, "shortest_Å": 2.95, "mean_Å": 3.47}}, "charge_e": 1.58, "volume_Å³": 18.2, "moment_μB": 0.0}, "jump_Å": 2.03, "neighbours_left_behind": 9, "other_atoms_that_moved_over_1_Å": ["W 1.4", "N 1.4", "N 1.1"], "band": [[0.0, 0.0], [0.7, 0.81], [1.3, 1.1], [1.6, 0.62], [1.6, 0.82], [1.7, 1.03], [2.0, 0.83]], "band's_warnings": ["neb_end_point"], "other_bands'_tops_eV": ["3.72"], "moved_with_spin": false, "rise_in_the_cell's_pressure_from_start_to_top_GPa": 1.28}}, {"cell": 2, "doubts": ["Some of these results are doubtful; see the notes after them."], "solution_energy_eV": {"r²SCAN": -0.24, "PBEsol": -0.26, "RPBE": -0.24}, "barrier_eV": {"r²SCAN": 2.65, "PBEsol": 2.86, "RPBE": 2.7}, "top_over_the_element_eV": {"r²SCAN": 2.41, "PBEsol": 2.6, "RPBE": 2.46}, "end_over_start_eV": {"r²SCAN": 1.73, "PBEsol": 1.72, "RPBE": 2.06}, "log10_of_the_hop's_rate_per_s": {"100 °C": {"r²SCAN": -22.9, "PBEsol": -25.7, "RPBE": -23.6, "spread": 2.8}, "400 °C": {"r²SCAN": -6.7, "PBEsol": -8.3, "RPBE": -7.1, "spread": 1.6}}, "in_r²SCAN": {"start's_distance_from_the_void_Å": 1.7, "at_the_start": {"neighbours": {"N": {"count": 4, "shortest_Å": 2.35, "mean_Å": 2.48}, "W": {"count": 15, "shortest_Å": 3.0, "mean_Å": 3.46}}, "charge_e": 1.54, "volume_Å³": 18.2, "moment_μB": 0.0, "atoms_near": "N -2.06 -0.34 1.08; N -0.65 2.09 0.99; N -1.64 -0.45 -1.92; N 0.34 -2.27 -1.22; W 2.62 -0.59 1.34; W -2.65 1.61 0.33; W 0.17 -1.04 -2.98; W 2.98 1.02 -0.66; W -1.39 1.44 -2.56; W 2.35 -1.69 -1.52; N -0.31 0.72 3.24; W -1.37 -0.91 2.92; W 1.20 -3.16 0.41; W 1.27 3.01 1.07; N 1.74 -2.18 2.24; W 1.19 2.77 -1.94"}, "host_atoms_displaced_over_1_Å_at_the_start": {"N": 3, "W": 2}, "rise_in_the_cell's_pressure_on_insertion_GPa": 6.06, "estimated_change_at_a_relaxed_volume_eV": {"solution_energy": -0.6, "barrier": -0.18}, "at_the_top": {"neighbours": {"N": {"count": 5, "shortest_Å": 2.3, "mean_Å": 2.56}, "W": {"count": 14, "shortest_Å": 3.03, "mean_Å": 3.54}}, "charge_e": 1.65, "volume_Å³": 18.7, "moment_μB": 0.0, "atoms_near": "N -2.06 0.37 -0.96; N 0.33 -2.34 -0.62; N -0.74 1.88 1.52; N -2.04 -0.50 1.70; N 2.38 -0.51 -1.45; W 2.88 0.95 -0.04; W -2.66 1.27 0.79; W 2.32 -2.08 -0.18; W 2.39 -0.50 2.10; W 1.07 2.85 -1.38; W -1.77 -2.68 -1.15; W -1.91 2.08 -1.92; W 1.07 2.95 1.71; N -1.26 0.73 -3.28"}, "moving_most_across_the_top": "W, 3.9 Å from the guest", "at_the_end": {"neighbours": {"N": {"count": 5, "shortest_Å": 2.29, "mean_Å": 2.51}, "W": {"count": 14, "shortest_Å": 3.06, "mean_Å": 3.49}}, "charge_e": 1.63, "volume_Å³": 17.8, "moment_μB": 0.0}, "jump_Å": 1.93, "neighbours_left_behind": 8, "other_atoms_that_moved_over_1_Å": ["W 2.6", "W 1.5", "W 1.5", "N 1.0"], "band": [[0.0, 0.0], [0.4, 0.49], [0.5, 0.83], [0.2, 1.58], [0.5, 2.17], [0.7, 2.63], [0.7, 1.52], [0.4, 1.24], [1.2, 1.43], [1.9, 1.77], [1.9, 1.56]], "band's_warnings": ["neb_end_point"], "other_bands'_tops_eV": ["3.03 (unfinished)"], "moved_with_spin": false, "rise_in_the_cell's_pressure_from_start_to_top_GPa": 0.87}, "notes_on_the_results": {"doubts": ["The motion across the top is chiefly that of other atoms, so the barrier of the hopping atom's own step may differ."]}}, {"cell": 3, "no_barrier": "The search confirmed no path to another well. That sets no bound on its barrier.", "solution_energy_eV": {"r²SCAN": -0.82, "PBEsol": -1.07, "RPBE": -0.47}, "in_r²SCAN": {"start's_distance_from_the_void_Å": 1.2, "at_the_start": {"neighbours": {"N": {"count": 6, "shortest_Å": 2.28, "mean_Å": 2.65}, "W": {"count": 17, "shortest_Å": 2.93, "mean_Å": 3.59}}, "charge_e": 1.63, "volume_Å³": 18.0, "moment_μB": 0.0, "atoms_near": "N -0.61 1.96 -1.00; N 0.21 -0.60 -2.44; N 1.86 -1.18 1.39; N -0.10 -2.64 -0.80; N -2.54 0.00 -1.09; W -1.50 -1.63 -1.91; N -2.51 -0.96 1.23; W 2.60 0.84 1.38; W -1.62 -0.16 2.78; W 2.02 0.20 -2.59; W 0.78 -2.95 1.28; N -0.32 -1.79 2.83; W 1.14 -0.33 3.18; W -0.16 2.36 2.44; N -2.10 1.70 2.12"}, "host_atoms_displaced_over_1_Å_at_the_start": {"N": 1, "W": 1}, "rise_in_the_cell's_pressure_on_insertion_GPa": 3.7, "estimated_change_at_a_relaxed_volume_eV": {"solution_energy": -0.23}}}, {"cell": 3, "took_the_site_of_a_host_atom": "W", "solution_energy_eV": {"PBEsol": -4.03, "RPBE": -3.19}, "barrier_eV": {"r²SCAN": 3.87, "PBEsol": 3.76, "RPBE": 3.63}, "top_over_the_element_eV": {"PBEsol": -0.27, "RPBE": 0.44}, "end_over_start_eV": {"r²SCAN": 3.82, "PBEsol": 3.64, "RPBE": 3.51}, "log10_of_the_hop's_rate_per_s": {"100 °C": {"r²SCAN": -39.4, "PBEsol": -37.9, "RPBE": -36.2, "spread": 3.2}, "400 °C": {"r²SCAN": -15.9, "PBEsol": -15.0, "RPBE": -14.1, "spread": 1.8}}, "host_settled_by_eV": {"r²SCAN": 0.1}, "in_r²SCAN": {"start's_distance_from_the_void_Å": 1.8, "at_the_start": {"neighbours": {"N": {"count": 9, "shortest_Å": 2.43, "mean_Å": 2.77}, "W": {"count": 14, "shortest_Å": 3.1, "mean_Å": 3.5}}, "charge_e": 1.79, "volume_Å³": 17.8, "moment_μB": 0.0, "atoms_near": "N 0.39 -1.08 2.14; N 1.23 0.13 -2.12; N -1.60 1.90 0.15; N 2.52 0.09 0.57; N -1.79 -2.07 -0.04; N 1.17 2.28 1.58; N 0.86 -2.88 0.04; W 0.39 0.80 2.96; N -1.05 -1.59 -2.46; N -0.57 2.05 -2.28; W -2.92 -1.05 1.03; W -0.58 0.12 -3.22; W 1.40 2.24 -2.00; W -2.48 1.42 -1.80; W -0.63 -3.10 -1.21; W 3.07 -0.38 -1.40; W 2.41 -1.13 2.18; W 2.86 2.13 0.28"}, "host_atoms_displaced_over_1_Å_at_the_start": {"N": 9, "W": 10}, "rise_in_the_cell's_pressure_on_insertion_GPa": 1.54, "estimated_change_at_a_relaxed_volume_eV": {"solution_energy": -0.17, "barrier": -0.3}, "at_the_top": {"neighbours": {"N": {"count": 8, "shortest_Å": 2.41, "mean_Å": 2.78}, "W": {"count": 12, "shortest_Å": 2.71, "mean_Å": 3.52}}, "charge_e": 1.64, "volume_Å³": 18.9, "moment_μB": 0.0, "atoms_near": "N 0.19 1.93 -1.44; N -1.02 -2.03 1.01; N 1.37 1.79 1.29; W -2.20 -1.49 -0.57; N -2.12 0.12 -1.78; W 2.14 1.65 -0.70; N -0.85 0.62 2.71; N 2.35 -1.72 0.26; N 0.99 -1.99 -2.10; N -3.02 -0.22 0.63; W 1.05 -2.76 1.17; W 1.22 0.60 2.94; W -0.56 -1.48 2.92; W -1.72 1.90 -2.43"}, "moving_most_across_the_top": "the guest", "at_the_end": {"neighbours": {"N": {"count": 6, "shortest_Å": 2.43, "mean_Å": 2.66}, "W": {"count": 11, "shortest_Å": 2.7, "mean_Å": 3.36}}, "charge_e": 1.55, "volume_Å³": 18.7, "moment_μB": 0.0}, "jump_Å": 2.68, "neighbours_left_behind": 14, "other_atoms_that_moved_over_1_Å": ["W 2.0", "N 1.1"], "band": [[0.0, 0.0], [0.0, 0.4], [0.0, 0.41], [0.0, 0.27], [0.1, 1.26], [0.1, 1.44], [0.1, 1.95], [0.0, 1.37], [1.2, 2.81], [2.2, 3.95], [2.7, 3.88]], "other_bands'_tops_eV": ["4.91 (unfinished)", "6.98 (unfinished)"], "moved_with_spin": false, "rise_in_the_cell's_pressure_from_start_to_top_GPa": 1.84}}], "run_times": ["a search for paths on the learned potential PET-MAD-S 1.6 (109 atoms): 4,350 s on 16 vCPUs (AMD EPYC).", "r²SCAN relaxations and elastic bands in our DFT code, for a guest in a void, 8 runs (109 atoms): 173 to 4,929 s each on 16 vCPUs (AMD EPYC 9755, Intel Xeon).", "searches for saddles and their ends with a learned potential, and not DFT, 6 runs (109 atoms): 9 to 105 s each on one shared H100.", "a search for paths on the learned potential PET-MAD-S 1.6, 3 runs (109 atoms): 999 to 1,658 s each on 4 vCPUs (AMD EPYC).", "searches for lower electronic states, and single points in r²SCAN, PBEsol and RPBE, in our DFT code, 3 runs (109 atoms): 2,230 to 3,584 s each on 16 vCPUs (AMD EPYC, Intel Xeon).", "searches for lower electronic states, and single points in r²SCAN, PBEsol and RPBE, in our DFT code, 4 runs (108 to 109 atoms): 42 to 101 s each on one H100.", "r²SCAN relaxations and elastic bands in our DFT code, for a guest in a void (109 atoms): 54 s on one H100.", "r²SCAN relaxation of an element's crystal in our DFT code (4 atoms): 338 s on 8 vCPUs (AMD EPYC).", "PBEsol relaxation of an element's crystal in our DFT code (4 atoms): 19 s on 8 vCPUs (AMD EPYC).", "RPBE relaxation of an element's crystal in our DFT code (4 atoms): 20 s on 8 vCPUs (AMD EPYC).", "searches for lower electronic states, and single points in r²SCAN, PBEsol and RPBE, in our DFT code, 3 runs (108 atoms): 32 to 42 s each on one H200."]}